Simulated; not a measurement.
{"formula": "Ca2GaAlO5", "space_group": "Ima2", "property": "infrared spectrum", "method": {"name": "r²SCAN, from the harmonic vibrations at Γ and the Born charges", "program": "dft", "known_error": "In our tests of r²SCAN on 200 measured infrared and Raman lines of 41 crystals, half of the frequencies were within 1.6% and nine in ten within 7%, soft ones worst, but no intensity was compared with a measurement."}, "notes": ["By symmetry, the optical modes are 12A2, seen in Raman spectra alone; and 13A1 + 12B1 + 14B2, seen in both Raman and infrared spectra.", "Only a few kinds of bond are examined in naming a mode's motion, so it may also stretch others.", "The lines are at their harmonic, transverse frequencies. Stability away from Γ wasn't calculated. Intensities are areas, averaged over directions and for a mole of the formula as it's written. A relative one has the largest as 100, and is null where symmetry forbids the line. Brackets give the direction of the field that is absorbed. Only the main shares of the kinetic energy are given.", "The remaining notes are on the crystal's structure and ground state.", "The gap in r²SCAN is typically 20 to 30% too narrow, by our tests."], "values": {"infrared_active_lines": 39, "strongest_line_cm-1": 406, "its_intensity_km_per_mol": 1342, "total_intensity_km_per_mol": 6330, "highest_polar_longitudinal_frequency_cm-1": 763, "lines": [{"frequency_cm-1": 140, "symmetry": "A1 (∥ c)", "relative_intensity": 6, "raman_active": true, "kinetic_energy": "Ga 41%, Ca 32%, O 23%"}, {"frequency_cm-1": 159, "symmetry": "B2 (∥ b)", "relative_intensity": 0, "raman_active": true, "kinetic_energy": "O 51%, Ga 23%, Ca 22%"}, {"frequency_cm-1": 165, "symmetry": "B1 (∥ a)", "relative_intensity": 0, "raman_active": true, "kinetic_energy": "Ca 86%"}, {"frequency_cm-1": 171, "symmetry": "A1 (∥ c)", "relative_intensity": 3, "raman_active": true, "kinetic_energy": "Ga 52%, O 26%, Ca 22%"}, {"frequency_cm-1": 172, "symmetry": "B2 (∥ b)", "relative_intensity": 0, "raman_active": true, "kinetic_energy": "Ga 36%, Ca 36%, O 24%"}, {"frequency_cm-1": 184, "symmetry": "A2", "relative_intensity": null, "raman_active": true, "kinetic_energy": "Ca 85%"}, {"frequency_cm-1": 187, "symmetry": "A2", "relative_intensity": null, "raman_active": true, "kinetic_energy": "O 42%, Ga 37%, Ca 21%"}, {"frequency_cm-1": 198, "symmetry": "B2 (∥ b)", "relative_intensity": 0, "raman_active": true, "kinetic_energy": "Ca 58%, Ga 36%"}, {"frequency_cm-1": 202, "symmetry": "A2", "relative_intensity": null, "raman_active": true, "kinetic_energy": "Ca 70%, Ga 21%"}, {"frequency_cm-1": 220, "symmetry": "B1 (∥ a)", "relative_intensity": 0, "raman_active": true, "kinetic_energy": "O 54%, Ca 38%"}, {"frequency_cm-1": 225, "symmetry": "B1 (∥ a)", "relative_intensity": 7, "raman_active": true, "kinetic_energy": "O 45%, Ca 37%, Al 17%"}, {"frequency_cm-1": 226, "symmetry": "A1 (∥ c)", "relative_intensity": 45, "raman_active": true, "kinetic_energy": "O 60%, Ga 19%"}, {"frequency_cm-1": 237, "symmetry": "B1 (∥ a)", "relative_intensity": 6, "raman_active": true, "kinetic_energy": "Al 55%, O 19%, Ca 17%"}, {"frequency_cm-1": 240, "symmetry": "A2", "relative_intensity": null, "raman_active": true, "kinetic_energy": "Ca 66%, O 32%"}, {"frequency_cm-1": 243, "symmetry": "B2 (∥ b)", "relative_intensity": 0, "raman_active": true, "kinetic_energy": "Ca 66%, O 19%"}, {"frequency_cm-1": 245, "symmetry": "B1 (∥ a)", "relative_intensity": 9, "raman_active": true, "kinetic_energy": "O 85%"}, {"frequency_cm-1": 259, "symmetry": "A1 (∥ c)", "relative_intensity": 0, "raman_active": true, "kinetic_energy": "Ca 77%, O 21%"}, {"frequency_cm-1": 269, "symmetry": "B2 (∥ b)", "relative_intensity": 16, "raman_active": true, "kinetic_energy": "Al 48%, O 29%, Ca 21%"}, {"frequency_cm-1": 276, "symmetry": "B1 (∥ a)", "relative_intensity": 7, "raman_active": true, "kinetic_energy": "Ca 55%, Ga 35%"}, {"frequency_cm-1": 284, "symmetry": "A2", "relative_intensity": null, "raman_active": true, "kinetic_energy": "O 60%, Ca 20%"}, {"frequency_cm-1": 306, "symmetry": "B2 (∥ b)", "relative_intensity": 24, "raman_active": true, "kinetic_energy": "Ca 45%, O 26%"}, {"frequency_cm-1": 307, "symmetry": "A1 (∥ c)", "relative_intensity": 0, "raman_active": true, "kinetic_energy": "O 52%, Ca 22%, Ga 20%"}, {"frequency_cm-1": 323, "symmetry": "B1 (∥ a)", "relative_intensity": 15, "raman_active": true, "kinetic_energy": "O 93%"}, {"frequency_cm-1": 323, "symmetry": "A1 (∥ c)", "relative_intensity": 2, "raman_active": true, "kinetic_energy": "O 56%, Ca 26%"}, {"frequency_cm-1": 323, "symmetry": "B2 (∥ b)", "relative_intensity": 2, "raman_active": true, "kinetic_energy": "Al 38%, O 25%, Ga 19%"}, {"frequency_cm-1": 327, "symmetry": "A2", "relative_intensity": null, "raman_active": true, "kinetic_energy": "O 77%"}, {"frequency_cm-1": 344, "symmetry": "A1 (∥ c)", "relative_intensity": 0, "raman_active": true, "kinetic_energy": "Ca 68%, O 31%"}, {"frequency_cm-1": 350, "symmetry": "A2", "relative_intensity": null, "raman_active": true, "kinetic_energy": "O 98%"}, {"frequency_cm-1": 357, "symmetry": "B2 (∥ b)", "relative_intensity": 18, "raman_active": true, "kinetic_energy": "O 82%"}, {"frequency_cm-1": 406, "symmetry": "B1 (∥ a)", "relative_intensity": 100, "raman_active": true, "kinetic_energy": "O 75%"}, {"frequency_cm-1": 410, "symmetry": "A1 (∥ c)", "relative_intensity": 9, "raman_active": true, "kinetic_energy": "O 82%"}, {"frequency_cm-1": 414, "symmetry": "B2 (∥ b)", "relative_intensity": 0, "raman_active": true, "kinetic_energy": "O 95%"}, {"frequency_cm-1": 433, "symmetry": "A1 (∥ c)", "relative_intensity": 6, "raman_active": true, "kinetic_energy": "O 97%"}, {"frequency_cm-1": 444, "symmetry": "B2 (∥ b)", "relative_intensity": 46, "raman_active": true, "kinetic_energy": "Al 50%, O 49%"}, {"frequency_cm-1": 444, "symmetry": "A1 (∥ c)", "relative_intensity": 43, "raman_active": true, "kinetic_energy": "Al 54%, O 46%"}, {"frequency_cm-1": 445, "symmetry": "A2", "relative_intensity": null, "raman_active": true, "kinetic_energy": "O 86%"}, {"frequency_cm-1": 453, "symmetry": "B1 (∥ a)", "relative_intensity": 0, "raman_active": true, "kinetic_energy": "O 99%", "motion": "stretches Al–O"}, {"frequency_cm-1": 474, "symmetry": "B2 (∥ b)", "relative_intensity": 8, "raman_active": true, "kinetic_energy": "O 83%, Ga 16%", "motion": "stretches Ga–O"}, {"frequency_cm-1": 516, "symmetry": "B1 (∥ a)", "relative_intensity": 5, "raman_active": true, "kinetic_energy": "O 73%, Al 22%"}, {"frequency_cm-1": 550, "symmetry": "A2", "relative_intensity": null, "raman_active": true, "kinetic_energy": "Al 85%", "motion": "stretches Al–O"}, {"frequency_cm-1": 554, "symmetry": "B1 (∥ a)", "relative_intensity": 3, "raman_active": true, "kinetic_energy": "Al 70%, O 24%", "motion": "stretches Al–O"}, {"frequency_cm-1": 565, "symmetry": "A2", "relative_intensity": null, "raman_active": true, "kinetic_energy": "O 100%"}, {"frequency_cm-1": 601, "symmetry": "B2 (∥ b)", "relative_intensity": 26, "raman_active": true, "kinetic_energy": "O 89%", "motion": "stretches Ga–O"}, {"frequency_cm-1": 605, "symmetry": "A1 (∥ c)", "relative_intensity": 12, "raman_active": true, "kinetic_energy": "O 93%", "motion": "stretches Ga–O"}, {"frequency_cm-1": 622, "symmetry": "A2", "relative_intensity": null, "raman_active": true, "kinetic_energy": "O 85%", "motion": "stretches Ga–O and Al–O"}, {"frequency_cm-1": 643, "symmetry": "A1 (∥ c)", "relative_intensity": 23, "raman_active": true, "kinetic_energy": "O 87%", "motion": "stretches Al–O"}, {"frequency_cm-1": 675, "symmetry": "B2 (∥ b)", "relative_intensity": 11, "raman_active": true, "kinetic_energy": "O 91%", "motion": "stretches Al–O"}, {"frequency_cm-1": 703, "symmetry": "B1 (∥ a)", "relative_intensity": 17, "raman_active": true, "kinetic_energy": "O 81%", "motion": "stretches Ga–O"}, {"frequency_cm-1": 705, "symmetry": "B2 (∥ b)", "relative_intensity": 1, "raman_active": true, "kinetic_energy": "O 99%", "motion": "stretches Ga–O"}, {"frequency_cm-1": 713, "symmetry": "A1 (∥ c)", "relative_intensity": 0, "raman_active": true, "kinetic_energy": "O 95%", "motion": "stretches Ga–O"}, {"frequency_cm-1": 770, "symmetry": "A2", "relative_intensity": null, "raman_active": true, "kinetic_energy": "O 97%", "motion": "stretches Al–O"}]}, "structure": {"cell": {"a": 14.725, "b": 5.388, "c": 5.236}, "sites": [["Ca", "8c", 0.1056, 0.0222, 0], ["Ga", "4b", 0.25, 0.5685, 0.0443], ["Al", "4a", 0, 0, 0.4926], ["O", "4b", 0.25, 0.6117, 0.4026], ["O", "8c", 0.0095, 0.7475, 0.2435], ["O", "8c", 0.1375, 0.0549, 0.4733]], "relaxed_in": "r²SCAN", "starting_structure": "a calculated one from the Open Quantum Materials Database"}, "ground_state": {"method": "r²SCAN", "program": "dft", "energy_above_hull_meV_per_atom": 0, "magnetic_order": "none"}, "notes_on_the_results": {"notes": ["The Born charges, as means over directions and each element's atoms, are 2.39 for Ca, 2.67 for Ga, 3.07 for Al and −2.10 for O. A line's dipole needn't follow from the mean Born charges, since their principal values run from −2.67 to −1.69 for O."]}, "run_times": {"this_property": ["r²SCAN DFPT Γ-point phonons, permittivity and Born charges with their ground state (18 atoms, 72 k-points, further k-points of its own for the field's response): 40 s on 16 vCPUs (AMD EPYC)."]}}